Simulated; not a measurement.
{"title": "Co-reactant's ligand exchange, on α-cristobalite SiO₂(101) with 4.9 single silanols per nm²: first SnCl₄ binds at O–H and loses Cl as HCl; and in this step NH₃ replaces the grafted group's Cl with NH₂, releasing HCl", "sort": "co-reactant's ligand exchange", "process": "Steps of this sort occur in a co-reactant's half-cycle of atomic layer deposition. These molecules and this surface are one of many combinations that were calculated for comparison, and need not be a working process.", "equation": "O–SnCl₃* + NH₃ → O–SnCl₂(NH₂)* + HCl", "notation": "A star marks what is bound to the surface. The atoms before a grafted atom count the surface's hydrogens that its ligands have taken, and it may be bonded to more.", "surface": "α-cristobalite SiO₂(101) with 4.9 single silanols per nm², carrying the product of O–H* + SnCl₄ → O–SnCl₃* + HCl. Its Sn atom is bonded to one O of the face's own", "molecules": ["SnCl₄, tin tetrachloride", "NH₃, ammonia", "HCl, hydrogen chloride"], "series": [{"series": "on α-cristobalite SiO₂(101) with 4.9 single silanols per nm²: first MCl₄ binds at O–H and loses Cl as HCl; and in this step NH₃ replaces the grafted group's Cl with NH₂, releasing HCl", "what_changes": "the central atom M", "here": "Sn"}, {"series": "on α-cristobalite SiO₂(101) with 4.9 single silanols per nm²: first SnL₄ binds at O–H and loses L as HL; and in this step NH₃ replaces the grafted group's L with NH₂, releasing HL", "what_changes": "the ligand L", "here": "Cl"}, {"series": "on α-cristobalite SiO₂(101) with 4.9 single silanols per nm²: first SnCl₄ binds at O–H and loses Cl as HCl; and in this step HY replaces the grafted group's Cl with Y, releasing HCl", "what_changes": "the molecule HY", "here": "NH₃"}], "method": {"slab": "The slab was cut from the bulk crystal, with two sheets of tetrahedra. Its lowest layers are held at the bulk's places, and their cut bonds are capped with H. Its top was annealed with the learned potential PET-MAD-S 1.6, and r²SCAN+rVV10 then chose among several forms. The cell has r²SCAN+rVV10's own lattice constants. For this record DFT relaxed all but the 40 held atoms of the slab's 115 (SnSi₃₂H₁₅O₆₄Cl₃), in a periodic cell of 12.86 by 12.86 Å at 99° (1.63 nm²) that is 25 Å high. Any DFT that went into making the slab beforehand, as for its lattice constants, was done in our DFT code, another plane-wave PAW code.", "dft": "Plane-wave PAW DFT in VASP 6.6.1, with a cutoff of 500 eV, the Γ point alone, Gaussian smearing of 0.01 eV and a dipole correction. Each gas is one molecule in a box, at the same cutoff. The PAW datasets are VASP's Cl_h, H_GW, N_GW_new, O_GW_new, Si and Sn_d, whose projectors are applied in real space on slabs. Structures were converged on r²SCAN+rVV10's own forces, to 0.03 eV/Å unless a doubt says otherwise, by our optimiser, in which a learned potential only chooses the next point. Each energy is then a single point from a fresh start, with its total moment held at a whole number. Where a closed shell on a slab had orbitals that polarise easily, or a narrow gap, a start with opposed moments was tried too, and a triplet if that won, if the gap was narrow or, in r²SCAN+rVV10, if one atom had filled and empty levels close together. A molecule with a small gap was tried at other total moments. Other methods began from r²SCAN+rVV10's moments, and on a slab kept an open shell's total. The lowest state is given, and that search can miss a lower one. The values in HSE06-D3(BJ), rev-vdW-DF2 and RPBE are such single points on r²SCAN+rVV10's structures, and not those methods' own minima or saddles. RPBE has no dispersion term, so can put a state that dispersion binds, as it does a large adsorbed molecule, far too high. Short launches in RPBE start each run, seed its spins, and print the charges of r²SCAN+rVV10's orbitals, which they then hold still. Their energies and forces, of which VASP can warn, aren't used.", "search": "Paths were searched with the potential PET-MAD (PET-MAD-S 1.6, learned from r²SCAN without spin), with D3(BJ) added. From 8 choices of reacting atoms it relaxed 205 poses with the bonds half made, tried to climb from 32 of them to saddles, and drove the bonds from 20 other starts, and found 25 paths, repeats included. The choices were of these sorts: at the grafted Sn, with the molecule's hydrogen going straight to the Cl; at the grafted Sn, with the molecule's proton passed on by an OH bonded to one Si. A second learned potential made 153 further searches for saddles and relaxed 200 poses of the adsorbed gas. The path that is given began as the second potential's proposal. 6 of the lowest paths were then tried in DFT. The record gives one that runs downhill from the gas if there is one, and otherwise the lowest, preferring those without side reactions. Each saddle has a negative curvature in DFT, and was followed down on both sides. A lower path, or another reaction altogether, may exist. Any barrier between the gas and the path's start wasn't searched for in DFT.", "clusters": "A value “on a cluster” is the slab's in HSE06-D3(BJ), plus the named method's less HSE06-D3(BJ)'s on H8Cl3NO2SiSn, which is cut from each structure around the reacting atoms, with H on its 4 cut bonds. A gas is its own cluster. Those runs are PySCF's, all-electron and scalar-relativistic (X2C), with density fitting and no counterpoise correction. The functionals are in x2c-TZVPPall with added diffuse functions, and the VV10 and rVV10 terms are evaluated on densities that were converged without them. CCSD(T) is on restricted Hartree–Fock orbitals in x2c-TZVPPall, with a frozen core, and without the empty natural orbitals that MP2 and HSE06 hardly fill. MP2 adds those orbitals and the step to x2c-QZVPPall with diffuse functions, without extrapolating. Whatever the cluster leaves out, such as most of a molecule's binding by dispersion, stays the hybrid's. As a test of the cut, the change from r²SCAN+rVV10 to HSE06-D3(BJ) in the barrier differs by 0.02 eV between cluster and slab, or 2% of that value. In six other cases, ωB97M-V's values on a cluster lay a mean 0.07 eV (6%) from its values on the whole slab in our DFT code, mostly binding more, and 0.19 eV (25%) for one adsorption.", "zero_point_terms": "They are harmonic, from the vibrations of 12 atoms at and around the reacting bonds, with all the others held. Each is for r²SCAN+rVV10's own states, and needn't suit a method whose value is between others. DFT's are from central differences of 0.03 Å, which soften the turning of an X–H, so that a free H₂'s or HF's reads up to about 200i cm⁻¹. "}, "known_errors": ["This sort of step missed our check against measurements. Against 4 measured apparent activation energies, of silanes with silica's OH and of water with Al–CH₃, with zero-point terms added, r²SCAN+rVV10 was off by 0.27 eV on average (31% of their mean size), and too low in 2. On the same structures the error was 0.26 eV (30%) in HSE06-D3(BJ), 0.28 eV (33%) in rev-vdW-DF2, 0.48 eV (56%) in RPBE. Of 5 differences over 0.3 eV between those cases, r²SCAN+rVV10 had the right sign in 3, and was off by 0.45 eV (55%) on average. One reference was measured in supercritical CO₂, and one is our slope through two measured rates. No barrier of a metal precursor, or on a nitride, was checked. As a rough test of energies, one molecule's ligand exchanges in r²SCAN+rVV10 released this share of a whole cycle's measured heat, which includes the film's condensation: 72% for Al₂O₃. These checks, and any counts of repeated searches, are from calculations in our DFT code, another code. On our DFT code's structures for 81 cases, VASP's barriers and energies differed from that code's by a mean 0.016 eV in r²SCAN+rVV10 (1.4% of their mean size), by 0.009 eV or less in HSE06-D3(BJ) and RPBE (under 1%), and by 0.031 eV in rev-vdW-DF2 (3%). In the 38 quickest of 64 cases that were repeated whole, r²SCAN+rVV10's values differed by a median 0.013 eV (1%). But three of those searches ended with another path or site, and had values up to fourfold, or 1.5 eV, apart.", "In 97 random steps of this kind, searched with one potential, a second search with twice the tries found a path more than 0.1 eV lower, or one with no barrier, in 16, where barriers averaged 0.9 eV. Three slower ones hadn't ended, and neither search can find a mechanism that wasn't among its routes.", "In our DFT code, a finer k-mesh moved barriers and reaction energies by under 0.01 eV on average (under 1%), and by 0.17 eV at most.", "Energies are electronic ones, extrapolated to no smearing, with no zero-point, thermal or entropy terms and no spin–orbit coupling. They hold for this slab and coverage, and the slab's size wasn't varied for this case."], "doubts": ["Some of these results are doubtful; see the notes after them."], "reacting_bonds": {"site_and_mechanism": "at the grafted Sn, with the molecule's proton passed on by an OH bonded to one Si", "bonds_to_form": ["Sn112–N116", "H117–O104", "H108–Cl114"], "bonds_to_break": ["N116–H117", "O104–H108"], "bonds_free_to_break_or_stay": ["Sn112–Cl114"]}, "outcome": "One saddle was found on the path. The path's largest rise is from the adsorbed complex to the products apart.", "values": [{"quantity": "barrier", "definition": "The energy of the saddle less that of the adsorbed complex. The path itself starts 0.12 eV above the latter, and no barrier between those two was calculated.", "eV": {"r²SCAN+rVV10": 1.4, "CCSD(T) on a cluster": 1.48, "HSE06-D3(BJ)": 1.4, "rev-vdW-DF2": 1.29, "RPBE": 1.34, "ωB97M-V on a cluster": 1.5}, "agreement": "The slab's 3 methods with dispersion span 0.11 eV, or 8% of r²SCAN+rVV10's value.", "zero_point_term_to_add_eV": {"r²SCAN+rVV10": -0.16}}, {"quantity": "saddle's energy from the gas", "definition": "The energy of the saddle less that of the reactants apart. It's negative where the saddle lies below the gas's level.", "eV": {"r²SCAN+rVV10": 0.06, "CCSD(T) on a cluster": 0.18, "HSE06-D3(BJ)": 0.04, "rev-vdW-DF2": 0.03, "RPBE": 0.37, "ωB97M-V on a cluster": 0.22}, "agreement": "The slab's 3 methods with dispersion agree on the sign, and span 0.03 eV. RPBE, without dispersion, has the same sign as r²SCAN+rVV10.", "zero_point_term_to_add_eV": {"r²SCAN+rVV10": -0.04}}, {"quantity": "reverse barrier", "definition": "The energy of the saddle less that of the path's end.", "eV": {"r²SCAN+rVV10": 0.02, "CCSD(T) on a cluster": 0.13, "HSE06-D3(BJ)": 0.09, "rev-vdW-DF2": 0.05, "RPBE": 0.17, "ωB97M-V on a cluster": 0.09}, "agreement": "The slab's 3 methods with dispersion span 0.07 eV.", "zero_point_term_to_add_eV": {"r²SCAN+rVV10": -0.02}}, {"quantity": "largest rise", "definition": "Each method's own largest rise from one state to a later one, between the reactants and the products, among the states that it calculated. In r²SCAN+rVV10 it's from the adsorbed complex to the products apart.", "eV": {"r²SCAN+rVV10": 1.9, "CCSD(T) on a cluster": 1.75, "HSE06-D3(BJ)": 1.82, "rev-vdW-DF2": 1.73, "RPBE": 1.34, "ωB97M-V on a cluster": 1.84}, "agreement": "The slab's 3 methods with dispersion span 0.17 eV, or 9% of r²SCAN+rVV10's value.", "zero_point_term_to_add_eV": {"r²SCAN+rVV10": -0.19}}, {"quantity": "adsorption energy", "definition": "The energy of the adsorbed complex less that of the reactants apart. It's negative where the gas binds, before it reacts. Only places near the reacting sites were searched.", "eV": {"r²SCAN+rVV10": -1.34, "CCSD(T) on a cluster": -1.3, "HSE06-D3(BJ)": -1.36, "rev-vdW-DF2": -1.27, "RPBE": -0.97, "ωB97M-V on a cluster": -1.29}, "agreement": "The slab's 3 methods with dispersion agree on the sign, and span 0.09 eV, or 7% of r²SCAN+rVV10's value. RPBE, without dispersion, has the same sign as r²SCAN+rVV10.", "zero_point_term_to_add_eV": {"r²SCAN+rVV10": 0.12}}, {"quantity": "reaction energy", "definition": "The energy of the products apart less that of the reactants apart. It's negative where the step releases energy. The surface after was relaxed from this path's end, and may not be in its lowest form.", "eV": {"r²SCAN+rVV10": 0.56, "CCSD(T) on a cluster": 0.45, "HSE06-D3(BJ)": 0.46, "rev-vdW-DF2": 0.46, "RPBE": 0.33, "ωB97M-V on a cluster": 0.55}, "agreement": "The slab's 3 methods with dispersion agree on the sign, and span 0.10 eV, or 18% of r²SCAN+rVV10's value. RPBE, without dispersion, has the same sign as r²SCAN+rVV10.", "zero_point_term_to_add_eV": {"r²SCAN+rVV10": -0.07}}, {"quantity": "reaction energy to the lowest product found", "definition": "The same equation's energy, to the lowest product of a separate search over sites and conformers, which a learned potential proposed and DFT relaxed. No path to that product was calculated. This case's series take this value. Its route or site, before it relaxed: at the grafted Sn, with the molecule's hydrogen going straight to the Cl. In it Sn112 is bonded to O98, N116, Cl115 and Cl113; N116 is bonded to H119, H118 and Sn112.", "eV": {"r²SCAN+rVV10": 0.45, "HSE06-D3(BJ)": 0.42, "rev-vdW-DF2": 0.4, "RPBE": 0.32}, "agreement": "The slab's 3 methods with dispersion agree on the sign, and span 0.05 eV, or 11% of r²SCAN+rVV10's value. RPBE, without dispersion, has the same sign as r²SCAN+rVV10."}, {"quantity": "reaction energy before anything leaves", "definition": "The energy of the path's end less that of the reactants apart.", "eV": {"r²SCAN+rVV10": 0.04, "CCSD(T) on a cluster": 0.04, "HSE06-D3(BJ)": -0.04, "rev-vdW-DF2": -0.02, "RPBE": 0.21, "ωB97M-V on a cluster": 0.12}, "agreement": "The slab's 3 methods with dispersion disagree on the sign, and span 0.08 eV. RPBE, without dispersion, has the same sign as r²SCAN+rVV10.", "zero_point_term_to_add_eV": {"r²SCAN+rVV10": -0.02}}, {"quantity": "desorption energy of what leaves", "definition": "The energy of the products apart less that of the path's end. It includes the surface's relaxation afterwards, and no barrier to it was searched for.", "eV": {"r²SCAN+rVV10": 0.52, "CCSD(T) on a cluster": 0.4, "HSE06-D3(BJ)": 0.5, "rev-vdW-DF2": 0.49, "RPBE": 0.13, "ωB97M-V on a cluster": 0.43}, "agreement": "The slab's 3 methods with dispersion agree on the sign, and span 0.03 eV, or 6% of r²SCAN+rVV10's value. RPBE, without dispersion, has the same sign as r²SCAN+rVV10.", "zero_point_term_to_add_eV": {"r²SCAN+rVV10": -0.05}}], "rate_constants": {"about": "log₁₀ of rates in s⁻¹ over one saddle at one site, by harmonic transition-state theory. Each takes its method's energies, and r²SCAN+rVV10's quantum vibrations of the atoms that the zero-point terms cover, with those under 50 cm⁻¹ raised to that. The spread is that of the methods with dispersion. It isn't the whole error, since tunnelling, other paths, anharmonic motion and the other atoms' entropy are left out. None is given where a barrier is too low for the theory, or from a molecule that the method binds by under 3kT. They haven't been checked against measurements, and aren't rates of growth or etching.", "tables": [{"of": "From the gas over the saddle. It's for a free site and an ideal gas at 1 Torr, and holds while adsorbed molecules mostly desorb again. None is given where they would mostly fill the site. The products lie above this saddle, so the whole step can be far slower.", "rates": [{"celsius": 300, "log10_per_second": {"r²SCAN+rVV10": null, "CCSD(T) on a cluster": null, "HSE06-D3(BJ)": null, "rev-vdW-DF2": 2.0, "RPBE": -1.0, "ωB97M-V on a cluster": null}}, {"celsius": 400, "log10_per_second": {"r²SCAN+rVV10": 1.7, "CCSD(T) on a cluster": 0.8, "HSE06-D3(BJ)": 1.8, "rev-vdW-DF2": 2.0, "RPBE": -0.6, "ωB97M-V on a cluster": 0.6}, "spread_in_decades": 1.4}]}, {"of": "From the adsorbed complex over the saddle. The molecule can desorb instead, so this doesn't rank gases by how readily they react. The products lie above this saddle, so the whole step can be far slower.", "rates": [{"celsius": 100, "log10_per_second": {"r²SCAN+rVV10": -4.6, "CCSD(T) on a cluster": -5.6, "HSE06-D3(BJ)": -4.6, "rev-vdW-DF2": -3.1, "RPBE": -3.8, "ωB97M-V on a cluster": -6.0}, "spread_in_decades": 2.9}, {"celsius": 200, "log10_per_second": {"r²SCAN+rVV10": -1.1, "CCSD(T) on a cluster": -1.9, "HSE06-D3(BJ)": -1.1, "rev-vdW-DF2": 0.0, "RPBE": -0.5, "ωB97M-V on a cluster": -2.2}, "spread_in_decades": 2.2}, {"celsius": 300, "log10_per_second": {"r²SCAN+rVV10": 1.2, "CCSD(T) on a cluster": 0.5, "HSE06-D3(BJ)": 1.1, "rev-vdW-DF2": 2.1, "RPBE": 1.7, "ωB97M-V on a cluster": 0.2}, "spread_in_decades": 1.9}, {"celsius": 400, "log10_per_second": {"r²SCAN+rVV10": 2.8, "CCSD(T) on a cluster": 2.2, "HSE06-D3(BJ)": 2.7, "rev-vdW-DF2": 3.6, "RPBE": 3.2, "ωB97M-V on a cluster": 2.0}, "spread_in_decades": 1.6}]}, {"of": "Backwards from the path's end over the saddle. The molecule can desorb instead, so this doesn't rank gases by how readily they react.", "rates": [{"celsius": 100, "log10_per_second": {"r²SCAN+rVV10": null, "CCSD(T) on a cluster": 10.4, "HSE06-D3(BJ)": 11.1, "rev-vdW-DF2": null, "RPBE": null, "ωB97M-V on a cluster": 11.0}}, {"celsius": 200, "log10_per_second": {"r²SCAN+rVV10": null, "CCSD(T) on a cluster": 10.7, "HSE06-D3(BJ)": 11.3, "rev-vdW-DF2": null, "RPBE": null, "ωB97M-V on a cluster": 11.2}}, {"celsius": 300, "log10_per_second": {"r²SCAN+rVV10": null, "CCSD(T) on a cluster": 10.9, "HSE06-D3(BJ)": 11.4, "rev-vdW-DF2": null, "RPBE": null, "ωB97M-V on a cluster": 11.3}}, {"celsius": 400, "log10_per_second": {"r²SCAN+rVV10": null, "CCSD(T) on a cluster": 11.1, "HSE06-D3(BJ)": 11.4, "rev-vdW-DF2": null, "RPBE": null, "ωB97M-V on a cluster": 11.4}}]}]}, "notes": ["HSE06-D3(BJ)'s exact exchange is on VASP's coarser grid (PRECFOCK = Fast). "], "states": {"about": "All of these are r²SCAN+rVV10's, unless a key names another method. An atom's number is its place in the cell, and a bonded neighbour is any atom within about 1.3 times the sum of the covalent radii, which at a saddle can be a mere contact. Energies count from the surface before the step, with any arriving gas far away. An imaginary wavenumber is from DFT's curvature along a direction that the optimiser's model gave, so its size is roughly a lower limit. Stiff vibrations are the harmonic ones above 1300 cm⁻¹, of the atoms around the reacting bonds alone. A slab's gap and edges are those of the whole thin slab at its k-points, surface states and underside included, so they aren't the material's own. Where a molecule has no bound empty level, its LUMO is a state of its box. The dipole is the whole cell's, and is positive where its positive end is on top. Bader's charges are from VASP's smooth valence density, in basins that critic2 found, and in tests lay up to 0.23 e from those of our DFT code (about 6% of Si's, and 10% of H's). ", "in_order": [{"state": "the surface before the step", "is": "a minimum", "lengths_Å": {"H108–Cl114": 3.85, "O104–H108": 0.97, "Sn112–Cl114": 2.34}, "stiff_vibrations_per_cm": [3597], "bonded_neighbours_Å": {"O104": "H108 0.97, Si81 1.66, Sn112 2.49", "H108": "O104 0.97", "Sn112": "O98 1.94, O104 2.49, Cl115 2.30, Cl113 2.33, Cl114 2.34", "Cl114": "Sn112 2.34"}, "bader_charges_e": {"O104": -1.49, "H108": 0.7, "Sn112": 2.23, "Cl114": -0.53}, "gap_eV": {"r²SCAN+rVV10": 4.35, "HSE06-D3(BJ)": 5.32}, "band_edges_from_the_vacuum_eV": {"r²SCAN+rVV10": {"highest_filled": -8.24, "lowest_empty": -3.89}, "HSE06-D3(BJ)": {"highest_filled": -8.92, "lowest_empty": -3.6}}, "dipole_e_Å": -0.32}, {"state": "the arriving gas", "is": "a molecule of NH₃", "lengths_Å": {"N116–H117": 1.01}, "stiff_vibrations_per_cm": [1663, 1665, 3449, 3570, 3574], "bonded_neighbours_Å": {"N116": "H118 1.01, H117 1.01, H119 1.01", "H117": "N116 1.01"}, "bader_charges_e": {"N116": -1.23, "H117": 0.41}, "homo_lumo_gap_eV": {"r²SCAN+rVV10": 6.21, "HSE06-D3(BJ)": 6.75}}, {"state": "the adsorbed complex", "is": "a minimum off the path, the lowest that was found with the gas whole, which may lie at another site", "energy_eV": -1.34, "lengths_Å": {"N116–H117": 1.02, "N116–Sn112": 2.29, "H119–Sn112": 2.8}, "stiff_vibrations_per_cm": [1630, 1638, 3351, 3438, 3508, 3657], "bonded_neighbours_Å": {"Sn112": "O98 1.95, N116 2.29, Cl115 2.32, Cl114 2.33, Cl113 2.41", "N116": "H119 1.02, H118 1.02, H117 1.02, Sn112 2.29", "H117": "N116 1.02", "H119": "N116 1.02"}, "bader_charges_e": {"Sn112": 2.21, "N116": -1.32, "H117": 0.49, "H119": 0.49, "sum over the atoms from the gas": 0.16}, "gap_eV": {"r²SCAN+rVV10": 4.74, "HSE06-D3(BJ)": 5.73}, "dipole_e_Å": -0.15, "other_bonds_since_the_reactants": "O104–Sn112 parted"}, {"state": "the path's start", "is": "a minimum", "energy_eV": -1.21, "lengths_Å": {"Sn112–N116": 2.25, "H117–O104": 1.89, "H108–Cl114": 2.55, "N116–H117": 1.03, "O104–H108": 0.97, "Sn112–Cl114": 2.37}, "other_bonds_since_the_reactants": "O104–Sn112 parted"}, {"state": "the saddle", "is": "a saddle", "energy_eV": 0.06, "lengths_Å": {"Sn112–N116": 2.04, "H117–O104": 1.03, "H108–Cl114": 1.4, "N116–H117": 1.64, "O104–H108": 1.43, "Sn112–Cl114": 3.39}, "angles_deg": {"H117–N116–Sn112": 114, "Cl114–Sn112–N116": 72, "N116–H117–O104": 162, "H108–O104–H117": 92, "O104–H108–Cl114": 167, "Sn112–Cl114–H108": 84}, "stiff_vibrations_per_cm": [1538, 1558, 2646, 3402, 3517], "bonded_neighbours_Å": {"O104": "H117 1.03, Si81 1.63", "H108": "Cl114 1.40", "Sn112": "O98 1.95, N116 2.04, Cl113 2.29, Cl115 2.32", "Cl114": "H108 1.40", "N116": "H118 1.02, H119 1.02, Sn112 2.04", "H117": "O104 1.03"}, "bader_charges_e": {"O104": -1.47, "H108": 0.47, "Sn112": 2.17, "Cl114": -0.53, "N116": -1.37, "H117": 0.69}, "gap_eV": {"r²SCAN+rVV10": 4.77, "HSE06-D3(BJ)": 5.76}, "dipole_e_Å": -0.03, "other_bonds_since_the_reactants": "O104–Sn112 parted"}, {"state": "the path's end", "is": "a minimum", "energy_eV": 0.04, "lengths_Å": {"Sn112–N116": 2.03, "H117–O104": 1.0, "H108–Cl114": 1.34, "N116–H117": 1.71, "O104–H108": 1.63, "Sn112–Cl114": 4.34}, "stiff_vibrations_per_cm": [1562, 2140, 2941, 3385, 3519], "bonded_neighbours_Å": {"O104": "H117 1.00, Si81 1.62", "H108": "Cl114 1.34", "Sn112": "O98 1.95, N116 2.03, Cl113 2.29, Cl115 2.31", "Cl114": "H108 1.34", "N116": "H118 1.02, H119 1.02, Sn112 2.03", "H117": "O104 1.00"}, "bader_charges_e": {"O104": -1.49, "H108": 0.43, "Sn112": 2.17, "Cl114": -0.47, "N116": -1.38, "H117": 0.69}, "gap_eV": {"r²SCAN+rVV10": 4.67, "HSE06-D3(BJ)": 5.68}, "dipole_e_Å": 0.01, "other_bonds_since_the_reactants": "O104–Sn112 parted"}, {"state": "the surface after the step", "is": "a minimum", "lengths_Å": {"Sn112–N116": 2.01, "H117–O104": 0.98, "N116–H117": 1.8}, "stiff_vibrations_per_cm": [1560, 3283, 3392, 3530], "bonded_neighbours_Å": {"O104": "H117 0.98, Si81 1.60", "Sn112": "O98 1.95, N116 2.01, Cl113 2.30, Cl115 2.31", "N116": "H118 1.02, H119 1.02, Sn112 2.01", "H117": "O104 0.98"}, "bader_charges_e": {"O104": -1.52, "Sn112": 2.16, "N116": -1.38, "H117": 0.69}, "gap_eV": {"r²SCAN+rVV10": 4.61, "HSE06-D3(BJ)": 5.67}, "band_edges_from_the_vacuum_eV": {"r²SCAN+rVV10": {"highest_filled": -7.81, "lowest_empty": -3.2}, "HSE06-D3(BJ)": {"highest_filled": -8.57, "lowest_empty": -2.89}}, "dipole_e_Å": 0.13, "other_bonds_since_the_reactants": "O104–Sn112 parted"}, {"state": "the leaving gas", "is": "a molecule of HCl", "lengths_Å": {"H108–Cl114": 1.28}, "stiff_vibrations_per_cm": [2970], "bonded_neighbours_Å": {"H108": "Cl114 1.28", "Cl114": "H108 1.28"}, "bader_charges_e": {"H108": 0.29, "Cl114": -0.29}, "homo_lumo_gap_eV": {"r²SCAN+rVV10": 7.8, "HSE06-D3(BJ)": 8.31}}]}, "structures": {"about": "Positions in Å of the reacting groups and the atoms that hold them, with the vacuum along +z. The slab is periodic in its plane, so two bonded atoms may be printed a cell apart. The minima and saddles are r²SCAN+rVV10's.", "the path's start": "Si81 5.11 12.30 12.78; O98 1.21 11.29 13.78; O104 4.93 11.63 14.26; H108 4.73 12.24 14.98; Sn112 1.24 11.11 15.72; Cl113 -0.70 12.43 16.05; Cl114 2.77 12.72 16.55; Cl115 0.46 9.33 17.01; N116 3.01 9.77 15.35; H117 3.76 10.27 14.86; H118 3.38 9.39 16.22; H119 2.74 8.99 14.76", "the saddle": "Si81 5.11 12.31 12.79; O98 1.21 11.23 13.86; O104 4.95 11.79 14.33; H108 4.16 12.67 15.14; Sn112 1.54 10.35 15.57; Cl113 0.55 11.50 17.29; Cl114 3.22 13.27 15.98; Cl115 0.39 8.34 15.53; N116 3.54 9.95 15.58; H117 4.43 10.96 14.65; H118 3.93 10.02 16.52; H119 3.72 9.00 15.24", "the path's end": "Si81 5.11 12.31 12.81; O98 1.21 11.22 13.82; O104 4.99 11.81 14.36; H108 4.35 13.03 15.22; Sn112 1.50 10.29 15.51; Cl113 0.94 11.75 17.19; Cl114 3.71 14.00 15.90; Cl115 0.08 8.47 15.59; N116 3.48 9.91 15.54; H117 4.41 11.06 14.69; H118 3.84 9.85 16.49; H119 3.73 9.04 15.06"}, "notes_on_the_results": {"doubts": ["Another proposed path, which might be lower, came to nothing in DFT. The path has a hump, beyond which no minimum was found."]}, "run_times": ["search for the lowest product with the learned potential PET-MAD and D3(BJ), 2 runs (117 to 119 atoms): 297 to 492 s each on 16 vCPUs (AMD EPYC, Intel Xeon).", "first guesses at the step's saddles with the learned potential PET-MAD and D3(BJ), 2 runs (117 to 119 atoms): 427 to 456 s each on 16 vCPUs (AMD EPYC).", "relaxations with a learned potential, and not DFT, 3 runs (115 to 119 atoms): 30 to 49 s each on one shared H100.", "checks of the proposed structures with the learned potential PET-MAD and D3(BJ), 3 runs (117 to 119 atoms): 36 to 544 s each on 8 vCPUs (AMD EPYC, Intel Xeon).", "search for the step's paths with the learned potential PET-MAD and D3(BJ) (119 atoms): 4,738 s on 16 vCPUs (AMD EPYC).", "searches for saddles and their ends with a learned potential, and not DFT, 3 runs (119 atoms): 21 to 270 s each on one shared H100.", "single points of a molecule or a capped cluster in HSE06-D3(BJ), ωB97M-V, r²SCAN+rVV10, in a triple-zeta basis, in PySCF, 7 runs (2 to 16 atoms): 7 to 149 s each on 8 vCPUs (AMD EPYC, Intel Xeon).", "CCSD(T) of a molecule or a capped cluster in a triple-zeta basis, with MP2 in a quadruple-zeta one, in PySCF, 5 runs (12 to 16 atoms): 272 to 1,047 s each on 16 vCPUs (AMD EPYC, Intel Xeon).", "CCSD(T) of a molecule or a capped cluster in a triple-zeta basis, with MP2 in a quadruple-zeta one, in PySCF, 2 runs (2 to 4 atoms): 6 to 7 s each on 8 vCPUs (Intel Xeon)."]}